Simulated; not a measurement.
{"formula": "Rh7Sb", "space_group": "Fm-3m", "property": "plasma frequency and Fermi velocity", "method": {"name": "r²SCAN", "program": "The DFT code and BoltzTraP2 26.3.1", "known_error": "In our tests on 28 metals, its plasma frequencies missed the measured ones by 13% in the median and were mostly too high, most of all in the magnets Fe and FeSn, at 1.7 and 2.6 times the measured."}, "notes": ["BoltzTraP2 interpolated the bands from 72 irreducible k-points. The sums over the Fermi surface are at 300 K, without spin–orbit coupling. The plasma frequency is Drude's, unscreened. All electrons are taken to have one mean free path λ, which isn't calculated. Correlations that make electrons heavier are left out."], "values": {"plasma_frequency_eV": 5.61, "rms_fermi_velocity_1e5_m_per_s": 4.01, "resistivity_times_mean_free_path_1e-16_ohm_m2": 6.9}, "structure": {"cell": {"a": 7.724}, "sites": [["Rh", "4a", 0, 0, 0], ["Rh", "24d", 0, 0.25, 0.25], ["Sb", "4b", 0.5, 0.5, 0.5]], "relaxed_in": "r²SCAN", "starting_structure": "a calculated one from the Alexandria database"}, "ground_state": {"method": "r²SCAN", "program": "dft", "energy_above_hull_meV_per_atom": 18, "magnetic_order": "none"}, "notes_on_the_results": {"notes": ["On their own k-mesh, these sums have 1.08 states per eV and atom at the Fermi level."]}, "run_times": {"this_property": ["r²SCAN single point with band energies, 2 runs (8 atoms, 7×7×7 k-mesh): 8 s (bands at 35 k-points) and 10 s (bands at 72 k-points) on 4 vCPUs (AMD EPYC).", "r²SCAN single point with band energies (8 atoms, 7×7×7 k-mesh, bands at 320 k-points): 11 s on 16 vCPUs (AMD EPYC).", "BoltzTraP2, band interpolation and Boltzmann transport, 2 runs (8 atoms, 11 bands): 7 s (35 irreducible k-points) and 9 s (72 irreducible k-points) on 4 vCPUs (AMD EPYC).", "Together these used 5.2 vCPU-minutes."]}}